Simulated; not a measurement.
{"formula": "CsMgInAs2", "space_group": "C2/m", "property": "effective masses", "method": {"name": "r²SCAN+rVV10 without spin–orbit coupling or phonons, as the bare bands' conductivity masses, averaged over each edge's carriers at 300 K", "program": "The DFT code and BoltzTraP2 26.3.1", "known_error": "In our tests against HSE06 with spin–orbit coupling, r²SCAN's mean masses were 8% off for the electrons of 12 semiconductors and 13% off for the holes of nine, which were mostly too light."}, "notes": ["A carrier's mass is the harmonic mean over directions.", "The distance to the next band is the least at one k-point, among the states within 0.1 eV of the edge.", "Spin–orbit coupling on its heavy atoms can change the masses markedly.", "Coordinates of k are in the reciprocal axes of the conventional cell."], "caution": "The crystal's structure or ground state is in some doubt; see the notes after the results.", "values": {"electron_mass_mₑ": 0.19, "electron_masses_by_direction_mₑ": {"along b": 0.11, "at 18° from the normal to the bc plane": 0.28, "at 18° from c": 0.33}, "electron_density_of_states_mass_mₑ": 0.2, "effective_density_of_conduction_states_at_300_K_per_cm3": 2.3e+18, "conduction_bottom_at": "Γ", "distance_to_the_next_conduction_band_eV": 0.93, "hole_mass_mₑ": 1.0, "hole_masses_by_direction_mₑ": {"at 2° from a": 0.6, "along b": 0.88, "at 2° from the normal to the ab plane": 6.0}, "hole_density_of_states_mass_mₑ": 3.1, "effective_density_of_valence_states_at_300_K_per_cm3": 1.4e+20, "valence_top_at": "zone-boundary point k = (0, 0, 0.5)", "distance_to_the_next_valence_band_eV": 0.0}, "structure": {"cell": {"a": 14.066, "b": 4.417, "c": 10.387, "beta": 98.34}, "sites": [["Cs", "4i", 0.1503, 0, 0.1548], ["Mg", "4i", 0.1816, 0, 0.5661], ["In", "4i", 0.4484, 0, 0.3238], ["As", "4i", 0.1232, 0, 0.7991], ["As", "4i", 0.3707, 0, 0.5612]], "relaxed_in": "r²SCAN+rVV10", "starting_structure": "a calculated one from the Alexandria database"}, "ground_state": {"method": "r²SCAN+rVV10", "program": "dft", "energy_above_hull_meV_per_atom": 0, "magnetic_order": "none"}, "notes_on_the_results": {"notes": ["The remaining notes are on the crystal's structure and ground state.", "At its size, the gap in r²SCAN+rVV10 is typically 20 to 40% too narrow, by our tests, and can be under half the real one."]}, "run_times": {"this_property": ["r²SCAN+rVV10 single point with band energies, 6 runs (10 atoms, 30 k-points): from 5 s (bands at 56 k-points) to 29 s (bands at 261 k-points) on 16 vCPUs, summing to 91 s.", "BoltzTraP2, band interpolation and Boltzmann transport (10 atoms, 6 bands, 802 irreducible k-points): 26 s on 4 vCPUs (AMD EPYC).", "Together these used 26 vCPU-minutes."]}}